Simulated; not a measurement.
{"formula": "BaAuSF", "space_group": "Cmme", "property": "point defect", "of": {"defect": "S on F's site"}, "method": {"name": "HSE06 supercell at one k-point, with the atoms held where r²SCAN left them after a search in PBEsol, and corrected for its size", "program": "VASP 6.6.1, with our DFT code for the band gap and the permittivities, and pydefect 0.10.1 for the correction", "known_error": "This sort of defect wasn't checked systematically, but donors' levels deeper than 0.1 eV were 0.3 eV from measured ones on average, and anion vacancies' 0.5 eV; it binds localised holes less deeply than our study in r²SCAN, by up to 2 eV in the widest gaps."}, "notes": ["Charges from +1 to −1 were calculated, in a supercell of 48 atoms whose images lie 9.9 Å apart. There, at one mean-value k-point, away from Γ, VASP relaxed nine defect structures with PBEsol, and then, with r²SCAN, the best at each charge that the defect held. A relaxation stops, often at its first step in the second functional, once it is predicted to gain under 4 meV more in the first or 8 meV in the second, and that gain is counted. One that runs out of steps may have up to 50 meV left. The size correction (after Kumagai and Oba) uses a static permittivity of 10.0 to 11.9 by axis.", "Only the nearest neighbours are listed, so longer bonds may be left out.", "A shallow level's depth isn't the hybrid's own, since the model takes its mass and permittivity from the study in r²SCAN.", "The remaining notes are on the crystal's structure and ground state.", "In our tests on compounds of Rh, Ir, Pd, Pt or Au with oxygen or a halogen, the gap in r²SCAN was typically 30 to 50% narrower than HSE06's, which may itself be too wide.", "With spin–orbit coupling a gap in r²SCAN is usually too narrow, so it needn't be nearer the real one than the gap without."], "values": {"host_band_gap_eV": 2.36, "stable_charges": [0, -1], "further_charges_may_be_stable": true, "transition_levels": [{"charges": "0/-1", "above_valence_band_eV": 0.05, "below_conduction_band_eV": 2.31, "kind": "shallow acceptor"}]}, "structure": {"cell": {"a": 6.247, "b": 6.217, "c": 9.185}, "sites": [["Ba", "4g", 0, 0.25, 0.3389], ["Au", "4e", 0.25, 0.25, 0], ["S", "4g", 0, 0.25, 0.8078], ["F", "4b", 0.25, 0, 0.5]], "relaxed_in": "r²SCAN", "starting_structure": "a guess, made by putting other elements into another crystal's structure, and relaxing or resizing it with learned potentials"}, "ground_state": {"method": "r²SCAN", "program": "our DFT code", "energy_above_hull_meV_per_atom": 0, "magnetic_order": "none"}, "notes_on_the_results": {"notes": ["VASP then ran HSE06 on two of the defect's structures and on the perfect cell, with the atoms held. Those are the states that were stable in r²SCAN or might become so, and the hybrid hasn't tested any other charge. The valence-band top is the perfect cell's highest level, moved by r²SCAN's step from its k-point to the true top, and the gap of 2.4 eV is HSE06's by our DFT code. These values leave out spin–orbit coupling, which narrows the ground state's gap by 0.19 eV.", "As the Fermi level rises through the gap, the defect's charge goes from 0 to −1. (0/−1) is shallow: no deeper state of its hole was found, and a hydrogen-like model with a calculated band mass of 0.43 free-electron masses binds it by roughly 0.05 eV. No positive state was found to be stable in the gap (but no starting structure put a second hole into the first one's distortion).", "Counting from the valence-band top, the study from r²SCAN's energies, in the same gap, has (0/−1) at 0.12 eV. That study's energy at a charge of 0 isn't plain r²SCAN's, whose self-interaction tends to spread a carrier. The trapped hole's energy is taken from its orbital, as calculated in the same structure without that carrier.", "At a charge of −1, it has 4 Ba at 2.83 Å and 4 F at 3.23 to 3.27 Å, where F had 4 Ba at 2.65 Å and 4 F at 3.12 Å."]}, "run_times": {"this_property": ["Our DFT code, HSE06 single point with band energies (8 atoms, 75 k-points, bands at 2 k-points): 29 s on 16 vCPUs (AMD EPYC).", "Our DFT code, r²SCAN single point with band energies (8 atoms, 128 k-points, bands at 4 k-points): 15 s on 4 vCPUs (Intel Xeon).", "Our DFT code, r²SCAN DFPT Γ-point phonons, permittivity and Born charges with their ground state (8 atoms, 72 k-points, further k-points of its own for the field's response): 55 s on 16 vCPUs (AMD EPYC).", "pydefect, finite-size charge corrections, 18 runs: 2 to 3 s each on 4 vCPUs, summing to 41 s.", "Its runs, timed or not, include those on the perfect crystal, and the semilocal search for the defect's structures."]}}